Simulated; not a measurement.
{"formula": "Gd4Si2O7Se3", "space_group": "I4_1/amd", "property": "effective masses", "method": {"name": "r²SCAN without spin–orbit coupling or phonons, as the bare bands' conductivity masses, averaged over each edge's carriers at 300 K", "program": "The DFT code and BoltzTraP2 26.3.1"}, "notes": ["A carrier's mass is the harmonic mean over directions.", "The distance to the next band is the least at one k-point, among the states within 0.1 eV of the edge.", "A density-of-states mass is that of one band with both spins which would hold as many carriers.", "Spin–orbit coupling on its heavy atoms can change the masses markedly.", "The moments are held in their order, which a real crystal may have lost at 300 K. Another order, even of nearly the same energy, can halve or double a heavy mass.", "Values are capped at 50 mₑ. A heavier mass is only rough, and the interpolation's noise can make it far too light.", "The remaining notes are on the crystal's structure and ground state.", "The gap in r²SCAN is typically 20 to 30% too narrow, by our tests.", "r²SCAN can choose the wrong magnetic order, or give one to a crystal that really has none."], "caution": "Some of these results are doubtful; see the notes after them.", "values": {"electron_mass_mₑ": "over 50", "electron_masses_by_direction_mₑ": {"in the ab plane": "over 50", "along c": "over 50"}, "electron_density_of_states_mass_mₑ": 14, "effective_density_of_conduction_states_at_300_K_per_cm3": 1.3e+21, "conduction_bottom_at": "Γ", "distance_to_the_next_conduction_band_of_its_spin_eV": 0.0, "distance_to_the_conduction_bottom_of_the_other_spin_eV": 0.3, "hole_mass_mₑ": 1.0, "hole_masses_by_direction_mₑ": {"in the ab plane": 1.2, "along c": 0.79}, "hole_density_of_states_mass_mₑ": 0.62, "effective_density_of_valence_states_at_300_K_per_cm3": 1.2e+19, "valence_top_at": "Γ", "distance_to_the_next_valence_band_of_its_spin_eV": 0.22, "distance_to_the_valence_top_of_the_other_spin_eV": 0.07}, "structure": {"origin_choice": 2, "cell": {"a": 11.934, "c": 14.125}, "sites": [["Gd", "16g", 0.1723, 0.4223, 0.875], ["Gd", "16h", 0, 0.0105, 0.3333], ["Si", "16h", 0, 0.1255, 0.0934], ["O", "8e", 0, 0.25, 0.1418], ["O", "16h", 0, 0.0209, 0.1695], ["O", "32i", 0.1199, 0.1094, 0.0402], ["Se", "4a", 0, 0.75, 0.125], ["Se", "4b", 0, 0.25, 0.375], ["Se", "16f", 0.3545, 0, 0]], "relaxed_in": "r²SCAN", "starting_structure": "a calculated one from the Materials Project"}, "ground_state": {"method": "r²SCAN", "program": "dft", "energy_above_hull_meV_per_atom": 0, "magnetic_order": "ferrimagnetic", "kind_of_order_is_decided_in_this_method": false}, "notes_on_the_results": {"notes": ["Electrons, whose edge lies at Γ: 81 mₑ in the ab plane and 89 along c, with a harmonic mean of 84. Their density-of-states mass, that of one band with both spins which would hold as many carriers as all their valleys do, is 13.8 mₑ. At the edge's own wavevector, the next band of its spin lies 0.04 eV higher. Among the states within 0.1 eV of the edge, that vertical distance falls to zero. The other spin's edge lies about 0.30 eV higher.", "HSE06 puts a band edge in another valley, so the masses may differ from these.", "The conduction bottom is probably gadolinium's empty 4f level, as it chiefly was in 161 of the 162 similar crystals with such heavy electrons whose edges we analysed. The electrons' masses then depend strongly on where that level falls, and in one repeat a second code's was nearly three times as heavy.", "The remaining notes are on the crystal's structure and ground state.", "The magnetic order is undecided, since the lowest states are too close to rank with confidence. Its opposed Gd moments are equal, as in an antiferromagnet, and it counts as ferrimagnetic only because no symmetry relates their sites."], "on_the_method": {"known_error": "We have no test on magnets or on bands as narrow as its electrons', whose masses depend strongly on the functional, and whose real carriers often hop as small polarons."}}, "run_times": {"this_property": ["r²SCAN single point with band energies, 9 runs (64 atoms, 4×4×4 k-mesh, spin-polarised): from 46 s (bands at 12 k-points) to 13 min (bands at 104 k-points) on 16 vCPUs, summing to 57 min.", "BoltzTraP2, band interpolation and Boltzmann transport (64 atoms, 90 bands, 97 irreducible k-points): 11 s on 4 vCPUs (Intel Xeon).", "Together these used 15 vCPU-hours."]}}